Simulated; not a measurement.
{"formula": "CaAl2SiO6", "space_group": "Cc", "property": "point defect", "of": {"defect": "N on O's site", "site": ["O", "4a", 0.3973, 0.0898, 0.634]}, "method": {"name": "DD-RSH-CAM supercell at one k-point, with the atoms held where r²SCAN left them after a search in PBEsol, and corrected for its size", "program": "VASP 6.6.1, with our DFT code for the band gap and the permittivities, and pydefect 0.10.1 for the correction", "known_error": "Four deep acceptors' levels were 0.4 to 1.2 eV deeper than measured."}, "notes": ["Only the nearest neighbours are listed, so longer bonds may be left out.", "The remaining notes are on the crystal's structure and ground state.", "The gap in r²SCAN is typically 20 to 30% too narrow, by our tests."], "caution": "Some of these results are doubtful; see the notes after them.", "structure": {"cell": {"a": 9.631, "b": 8.631, "c": 5.268, "beta": 105.91}, "sites": [["Ca", "4a", 0, 0.1866, 0], ["Al", "4a", 0.0081, 0.4107, 0.5208], ["Al", "4a", 0.2972, 0.402, 0.9695], ["Si", "4a", 0.2223, 0.0963, 0.5418], ["O", "4a", 0.1065, 0.4266, 0.8833], ["O", "4a", 0.1402, 0.2576, 0.4626], ["O", "4a", 0.1626, 0.0111, 0.7714], ["O", "4a", 0.3737, 0.4742, 0.7329], ["O", "4a", 0.3719, 0.2226, 0.0802], ["O", "4a", 0.3973, 0.0898, 0.634]], "relaxed_in": "r²SCAN", "starting_structure": "a calculated one from the Materials Project"}, "values": {"host_band_gap_eV": 8.71, "stable_charges": [2, 1, 0, -1], "transition_levels": [{"charges": "+2/+1", "above_valence_band_eV": 2.38, "below_conduction_band_eV": 6.33}, {"charges": "+1/0", "above_valence_band_eV": 3.5, "below_conduction_band_eV": 5.22}, {"charges": "0/-1", "above_valence_band_eV": 3.61, "below_conduction_band_eV": 5.1}]}, "ground_state": {"method": "r²SCAN", "program": "our DFT code", "energy_above_hull_meV_per_atom": 56, "magnetic_order": "none"}, "notes_on_the_results": {"notes": ["Charges from +3 to −1 were calculated, in a supercell of 80 atoms whose images lie 9.6 Å apart. There, at one mean-value k-point, away from Γ, VASP relaxed 17 defect structures with PBEsol, and then, with r²SCAN, the best at each charge that the defect held. A relaxation stops, often at its first step in the second functional, once it is predicted to gain under 4 meV more in the first or 8 meV in the second, and that gain is counted. One that runs out of steps may have up to 50 meV left. The size correction (after Kumagai and Oba) uses a static permittivity of 8.5 to 9.5 by axis. Of three sites it is on the one that is lowest at a charge of −1, by 0.85 and 1.27 eV in PBEsol. Its other charges were started only there, and on another site its levels may differ. Of the six sites that O has, only three were calculated.", "VASP then ran DD-RSH-CAM on five of the defect's structures and on the perfect cell, with the atoms held. Those are the states that were stable in r²SCAN or might become so, and the hybrid hasn't tested any other charge. The valence-band top is the perfect cell's highest level, moved by r²SCAN's step from its k-point to the true top, and the gap of 8.7 eV is DD-RSH-CAM's by our DFT code. DD-RSH-CAM's share of exact exchange falls from 100% at short range to 33% at long range, which is the inverse of the crystal's electronic permittivity, and is half way between at 0.3 Å.", "As the Fermi level rises through the gap, the defect's charge goes from +2 to +1, then 0, then −1. (+2/+1) lies 2.38 eV above the valence-band top and 6.33 eV below the conduction-band bottom. (+1/0) lies 3.50 eV above the valence-band top and 5.22 eV below the conduction-band bottom. (0/−1) lies 3.61 eV above the valence-band top and 5.10 eV below the conduction-band bottom.", "Counting from the valence-band top, the study from r²SCAN's energies, in HSE06's gap of 6.6 eV, has (+2/+1) at 0.91 eV; (+1/0) at 1.79 eV; (0/−1) at 2.21 eV. That puts (+2/+1) 5.73 eV, (+1/0) 4.85 eV and (0/−1) 4.44 eV below HSE06's conduction-band bottom.", "At a charge of −1, it has 1 Si at 1.63 Å, 2 Al at 1.93 Å and 1 Ca at 2.30 Å, where O had 1 Si at 1.62 Å, 2 Al at 2.02 to 2.06 Å and 1 Ca at 2.36 Å. At a charge of 0, with one unpaired electron and 77% of the atoms' spin on one N, it has 1 Si at 1.70 Å, 2 Al at 2.00 Å and 1 Ca at 2.49 Å, where O had 1 Si at 1.62 Å, 2 Al at 2.02 to 2.06 Å and 1 Ca at 2.36 Å. At a charge of +1, it has 1 O at 1.57 Å, 1 Si at 1.70 Å, 1 Al at 1.90 Å and 1 Ca at 2.37 Å, where O had 1 Si at 1.62 Å, 2 Al at 2.02 to 2.06 Å and 1 Ca at 2.36 Å (of which 1 Al is now 2.95 Å away), and lies 0.7 Å off the site. At a charge of +2, with one unpaired electron and 67% of the atoms' spin on one N, it has 1 O at 1.38 Å, 1 Si at 1.78 Å and 1 Al at 1.95 Å, where O had 1 Si at 1.62 Å, 2 Al at 2.02 to 2.06 Å and 1 Ca at 2.36 Å (of which 1 Ca is now 2.62 Å away and 1 Al is now 3.12 Å away), and lies 0.8 Å off the site.", "At a charge of +3, DD-RSH-CAM leaves a force of 4.7 eV/Å, net of any in the perfect cell, on an atom of a localised state that misses being stable by 0.03 eV, so that state might gain up to some tenths of an eV by relaxing.", "The charge 0 is stable by only 0.05 eV, which is within this method's error, so it may not be stable at all. In the study in r²SCAN, the last hole at a charge of +2 is bound hardly more deeply, if at all, than one that traps itself in the perfect crystal, which gains 1.09 eV with its self-interaction avoided. So it may belong or pass to the host, and that charge may not be stable. In our tests on nine oxides of Zn, Cd or main-group metals, DD-RSH-CAM's gap was always wider than the measured one, by 0.7 eV on average. So this gap may be too wide, and levels may lie nearer one edge or both than is given.", "The remaining notes are on the crystal's structure and ground state.", "Another structure of this formula, one from the Materials Project in space group C2, lies 36 meV per atom below the crystal."]}, "run_times": {"this_property": ["Our DFT code, r²SCAN DFPT permittivity and Born charges with their ground state (20 atoms, 45 k-points, further k-points of its own for the field's response): 16 s on 16 vCPUs (AMD EPYC).", "Our DFT code, RPA@r²SCAN dielectric matrix at one q-point with its ground state (20 atoms, 3 k-points, 878 empty bands, 150 eV screening cutoff): 14 s on 16 vCPUs (AMD EPYC).", "Our DFT code, DD-RSH-CAM single point (20 atoms, 30 k-points): 54 s on 16 vCPUs (Intel Xeon).", "Our DFT code, DD-RSH-CAM's screened stand-in single point with band energies (20 atoms, 30 k-points, bands at 1 k-point): 2.3 min on 16 vCPUs (Intel Xeon).", "Our DFT code, r²SCAN single point (20 atoms, 45 k-points): 17 s on 4 vCPUs (Intel Xeon).", "Our DFT code, HSE06 single point with band energies (20 atoms, 30 k-points, bands at 1 k-point): 30 s on 16 vCPUs (AMD EPYC).", "Our DFT code, r²SCAN single point with band energies (20 atoms, 90 k-points, bands at 4 k-points): 17 s on 4 vCPUs (Intel Xeon).", "Our DFT code, r²SCAN DFPT Γ-point phonons, permittivity and Born charges with their ground state (20 atoms, 45 k-points, further k-points of its own for the field's response): 30 s on 16 vCPUs (AMD EPYC).", "pydefect, finite-size charge corrections, 22 runs: 1 to 3 s each on 4 vCPUs, summing to 48 s.", "Its runs, timed or not, include those on the perfect crystal, and the semilocal search for the defect's structures."]}}